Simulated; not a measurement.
{"formula": "Be2PN3", "space_group": "Cmc2_1", "property": "electric field gradients and quadrupole couplings", "method": {"name": "r²SCAN", "program": "dft", "known_error": "In our tests on 74 crystals, 83 quadrupole couplings of various elements lay typically 10% from the measured ones, and within 25% four times in five, though small ones can be far off."}, "notes": ["The gradients are for atoms at rest. Vzz is the tensor's principal value of largest size. A coupling is the size of eQVzz/h, for the isotope's tabulated quadrupole moment Q (Stone, IAEA, INDC(NDS)-0833, 2021). A site's number counts its element's sites in the structure's order.", "The remaining notes are on the crystal's structure and ground state.", "The gap in r²SCAN is typically 20 to 30% too narrow, by our tests."], "caution": "Some of these results are doubtful; see the notes after them.", "structure": {"cell": {"a": 8.428, "b": 4.873, "c": 4.564}, "sites": [["Be", "8b", 0.1714, 0.1613, 0], ["P", "4a", 0, 0.3236, 0.484], ["N", "4a", 0, 0.3509, 0.8554], ["N", "8b", 0.16, 0.1733, 0.3794]], "relaxed_in": "r²SCAN", "starting_structure": "a calculated one, made by putting other elements into a structure from the Materials Project or the Crystallography Open Database and relaxing it with the learned potential PET-OMat"}, "values": {"sites": {"Be": {"Vzz_1e21_V_per_m2": 0.36, "asymmetry": 0.25, "isotope": "9Be", "quadrupole_coupling_size_MHz": 0.454, "highest_NQR_line_MHz": 0.229}, "P": {"Vzz_1e21_V_per_m2": -5.05, "asymmetry": 0.74}, "N1": {"Vzz_1e21_V_per_m2": 5.01, "asymmetry": 0.95, "Vzz_axis": "at 39° to its shortest bond (to P)", "isotope": "14N", "quadrupole_coupling_size_MHz": 2.48, "highest_NQR_line_MHz": 2.45}, "N2": {"Vzz_1e21_V_per_m2": 3.77, "asymmetry": 0.07, "Vzz_axis": "towards a neighbouring P", "isotope": "14N", "quadrupole_coupling_size_MHz": 1.87, "highest_NQR_line_MHz": 1.43}}}, "ground_state": {"method": "r²SCAN", "program": "dft", "energy_above_hull_meV_per_atom": 0, "magnetic_order": "none"}, "notes_on_the_results": {"notes": ["By Löwdin's projections, N1's p orbital along the axis of Vzz holds 1.31 electrons, and the two across it 1.54 each on average; N2's p orbital along the axis of Vzz holds 1.34 electrons, and the two across it 1.53 each on average. These counts move charge from anions to cations, so they compare only between sites with like neighbours, and to about 0.03 electron. They can explain a change of tens of percent in a gradient, but no smaller one.", "Where the asymmetry is near 1, Vzz's sign and axis say little."]}, "run_times": {"this_property": ["r²SCAN single point with electric field gradients (12 atoms, 448 k-points): 8 s on 4 vCPUs (AMD EPYC).", "r²SCAN single point (12 atoms, 448 k-points): 10 s on 4 vCPUs (AMD EPYC).", "Together these used 72 vCPU-seconds."]}}